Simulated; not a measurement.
{"material": "amorphous Si₅₉Mg₂₄P₁₇ oxide", "family": "silicate glasses and oxynitrides", "design": {"base": "Si", "second": "Mg", "second_percent": 24, "third": "P", "third_percent": 17, "fourth": null, "fourth_percent": 0, "nitrogen": 0}, "nominal_atomic_percent": {"Mg": 8.44, "O": 64.85, "P": 5.98, "Si": 20.74}, "method": "One cell of this glass, which learned potentials quenched from the melt and DFT then relaxed. One cell's values scatter about the glass's. Springs kept the hot anions from pairing. So fast a quench leaves more disorder than a real glass has, and the composition may really crystallise or unmix. VASP then calculated the cells in r²SCAN+rVV10 at one k-point, without spin. A cell counts as relaxed if no force is over 0.15 eV/Å. A learned potential proposes how the ions follow a strain or a field, and directions in which it slides are pinned. That can leave one cell's modulus a fifth too high. The moduli are Voigt's averages, an upper bound. Neighbours are counted within 1.32 times the cation's usual distance to its three nearest anions, and their means are over the cations. The mean bond length averages each kind of bond's median. The formation energy is from the elements' crystals and molecules, whose runs had their own cutoff and k-meshes, with no correction. The electrons' responses are plain r²SCAN's. The spectrum is of independent electrons on a finer mesh, with the empty bands raised by HSE06's shift. Tauc's line is fitted where α is 30,000 to 200,000 per cm, and no gap is given where it ends well below the cells' lowest transitions. The index is at 633 nm, from ε∞ in a finite field, with that spectrum's dispersion.", "check_against_measurements": {"summary": "Against measurements on dense films and bulk glasses of oxides and oxynitrides, this method's mean error, and its root-mean-square error in a change, were: density 1% low and 5% (45 cases); Young's modulus 18% low and 21% (29 cases); index 1% high and 3% (34 cases); dielectric constant κ 3% low and 37% (76 cases); Tauc gap 13% low and 23% (31 cases, and 1 with no value). Over amorphous materials of all sorts, they were 1% high and 2% for 50 bond lengths, and 1% high and 13% for 53 coordination numbers. No formation energy or thermal conductivity was compared.", "properties": {"density": {"bar": "met", "least_change_taken_as_resolved": "12%"}, "Young's modulus": {"bar": "missed, with an error in a change of 21% (23% among films), against a bar of 11% and 64% for predicting no change", "least_change_taken_as_resolved": "26%"}, "refractive index": {"bar": "missed, with an error in a change of 4.1% among films, against a bar of 3.5% and 19% for predicting no change", "least_change_taken_as_resolved": "7%"}, "dielectric constant κ": {"bar": "missed, with an error in a change of 37% (45% among films), against a bar of 15% and 90% for predicting no change", "least_change_taken_as_resolved": "57%"}, "Tauc gap": {"bar": "missed, with an error in a change of 23%, against a bar of 9% and 39% for predicting no change", "least_change_taken_as_resolved": "26%"}, "mean bond length": {"bar": "missed, with an error in a change of 2.7% among films, against a bar of 2% and 22% for predicting no change", "least_change_taken_as_resolved": "4%"}, "mean coordination number": {"bar": "missed, with an error in a change of 13% (15% among films), against a bar of 10% and 69% for predicting no change", "least_change_taken_as_resolved": "17%"}}}, "atoms_in_the_cell": {"Mg": 9, "O": 66, "P": 6, "Si": 21}, "density_g_per_cm3": 2.536, "youngs_modulus_gpa": 73.552, "mean_coordination": 4.194, "mean_bond_length_angstrom": 1.724, "formation_energy_ev_per_atom": -2.848, "static_dielectric_constant": 5.283, "refractive_index": 1.531, "tauc_gap_ev": 6.594, "bulk_modulus_gpa": 45.077, "shear_modulus_gpa": 29.947, "electronic_dielectric_constant": 2.317, "hse06_gap_between_levels_at_gamma_ev": 6.331, "failures": [], "structure_from_the_learned_potential": {"cubic_cell_side_angstrom": 11.036, "positions_angstrom": {"Mg": [[1.842, 0.519, 9.952], [9.809, 8.534, 8.882], [6.826, 8.724, 9.977], [8.858, 6.462, 0.126], [4.509, 7.488, 8.741], [0.839, 6.271, 4.542], [4.332, 7.797, 5.63], [9.116, 6.002, 3.044], [5.81, 0.125, 5.496]], "O": [[3.091, 6.736, 4.432], [2.191, 0.61, 0.91], [10.212, 6.688, 1.53], [7.483, 5.998, 6.915], [1.136, 8.068, 8.651], [3.985, 3.243, 4.274], [1.279, 4.973, 8.545], [6.255, 9.59, 2.274], [8.02, 7.92, 3.303], [7.7, 8.081, 0.566], [7.412, 5.603, 2.013], [8.968, 1.225, 0.712], [10.296, 9.544, 7.233], [5.402, 4.495, 6.144], [1.1, 10.956, 8.272], [0.863, 7.873, 0.025], [7.922, 8.167, 8.469], [9.929, 4.589, 7.642], [4.882, 9.171, 9.582], [7.567, 3.446, 7.215], [9.771, 9.682, 4.331], [4.325, 2.072, 6.632], [9.42, 2.635, 3.037], [5.971, 3.518, 2.56], [9.807, 2.092, 6.812], [5.725, 1.259, 3.997], [0.398, 2.68, 4.851], [9.131, 4.004, 5.193], [1.851, 6.705, 2.221], [4.058, 8.197, 2.453], [10.55, 3.941, 10.13], [5.665, 7.777, 7.065], [5.795, 4.837, 8.683], [10.772, 0.456, 2.575], [3.997, 1.98, 2.003], [5.905, 6.858, 9.986], [5.627, 4.707, 0.198], [3.475, 3.34, 8.656], [1.756, 2.687, 10.266], [10.01, 7.045, 4.538], [4.981, 9.448, 4.663], [0.53, 0.335, 5.929], [5.915, 2.192, 8.789], [0.363, 8.905, 2.391], [6.75, 0.314, 7.124], [3.035, 7.152, 10.028], [4.551, 5.707, 2.35], [4.603, 0.137, 0.427], [3.875, 0.673, 9.016], [6.477, 10.959, 9.758], [7.824, 5.195, 10.123], [9.498, 10.08, 10.078], [2.809, 4.319, 6.399], [8.9, 9.892, 1.931], [1.617, 9.243, 6.488], [7.989, 8.371, 5.858], [0.852, 6.822, 6.466], [1.273, 2.531, 7.379], [3.764, 10.678, 2.676], [3.166, 7.523, 7.249], [10.16, 6.508, 9.504], [10.823, 1.371, 10.073], [0.067, 2.684, 1.137], [8.444, 1.343, 9.116], [2.361, 9.642, 10.213], [10.873, 4.865, 3.492]], "P": [[0.333, 2.736, 10.65], [6.348, 5.411, 10.05], [0.532, 10.302, 7.071], [1.999, 8.21, 10.076], [1.69, 7.805, 7.182], [3.551, 0.6, 1.482]], "Si": [[10.252, 9.985, 2.803], [4.401, 2.08, 8.288], [10.264, 3.543, 4.102], [10.714, 5.129, 8.938], [5.004, 2.442, 3.259], [0.28, 1.918, 6.265], [6.986, 0.952, 8.545], [7.675, 8.837, 1.974], [9.328, 0.593, 10.255], [7.268, 7.627, 7.108], [9.994, 1.692, 1.873], [9.097, 3.552, 6.75], [4.124, 3.537, 5.831], [4.861, 10.695, 9.923], [0.551, 7.497, 1.587], [2.156, 3.828, 7.823], [3.412, 6.769, 2.848], [4.834, 9.474, 3.051], [5.954, 4.967, 1.842], [6.572, 4.715, 7.235], [9.004, 8.268, 4.623]]}}, "structure_relaxed_by_dft": {"cubic_cell_side_angstrom": 11.031, "positions_angstrom": {"Mg": [[1.827, 0.525, 9.948], [9.802, 8.546, 8.879], [6.803, 8.705, 9.977], [8.856, 6.462, 0.117], [4.503, 7.472, 8.733], [0.838, 6.27, 4.56], [4.329, 7.78, 5.628], [9.112, 6.01, 3.038], [5.837, 0.08, 5.479]], "O": [[3.079, 6.729, 4.425], [2.181, 0.604, 0.912], [10.208, 6.683, 1.521], [7.486, 6.003, 6.916], [1.139, 8.067, 8.647], [3.99, 3.241, 4.264], [1.279, 4.984, 8.541], [6.253, 9.592, 2.263], [8.027, 7.925, 3.298], [7.706, 8.08, 0.56], [7.409, 5.599, 2.01], [8.965, 1.238, 0.711], [10.29, 9.532, 7.22], [5.393, 4.507, 6.14], [1.088, 10.939, 8.275], [0.866, 7.896, 0.022], [7.916, 8.173, 8.472], [9.924, 4.576, 7.654], [4.876, 9.159, 9.563], [7.557, 3.446, 7.21], [9.771, 9.688, 4.333], [4.313, 2.088, 6.632], [9.42, 2.645, 3.039], [5.975, 3.496, 2.552], [9.799, 2.08, 6.814], [5.722, 1.233, 3.994], [0.402, 2.68, 4.853], [9.137, 4.004, 5.2], [1.856, 6.703, 2.199], [4.076, 8.169, 2.439], [10.563, 3.962, 10.147], [5.657, 7.768, 7.067], [5.792, 4.835, 8.68], [10.777, 0.463, 2.57], [3.996, 1.954, 2.009], [5.896, 6.847, 9.989], [5.629, 4.69, 0.194], [3.474, 3.354, 8.658], [1.765, 2.686, 10.266], [10.01, 7.048, 4.543], [4.984, 9.421, 4.656], [0.538, 0.331, 5.932], [5.908, 2.193, 8.793], [0.367, 8.899, 2.394], [6.744, 0.311, 7.122], [3.03, 7.156, 10.025], [4.546, 5.679, 2.351], [4.587, 0.129, 0.423], [3.863, 0.677, 9.006], [6.464, 10.951, 9.755], [7.819, 5.193, 10.114], [9.522, 10.087, 10.077], [2.795, 4.323, 6.389], [8.898, 9.9, 1.931], [1.613, 9.234, 6.487], [7.976, 8.374, 5.853], [0.845, 6.82, 6.47], [1.272, 2.528, 7.387], [3.749, 10.646, 2.663], [3.16, 7.511, 7.243], [10.151, 6.519, 9.497], [10.815, 1.397, 10.059], [0.073, 2.687, 1.135], [8.432, 1.349, 9.117], [2.372, 9.646, 10.198], [10.873, 4.876, 3.496]], "P": [[0.344, 2.748, 10.648], [6.343, 5.403, 10.047], [0.529, 10.294, 7.07], [2.001, 8.218, 10.068], [1.687, 7.799, 7.18], [3.54, 0.586, 1.482]], "Si": [[10.255, 9.987, 2.803], [4.393, 2.087, 8.286], [10.268, 3.55, 4.104], [10.712, 5.136, 8.941], [5.008, 2.424, 3.258], [0.281, 1.915, 6.268], [6.976, 0.95, 8.546], [7.676, 8.84, 1.968], [9.331, 0.606, 10.251], [7.263, 7.63, 7.108], [9.992, 1.7, 1.874], [9.092, 3.543, 6.754], [4.116, 3.543, 5.823], [4.842, 10.685, 9.913], [0.553, 7.495, 1.577], [2.153, 3.832, 7.822], [3.41, 6.749, 2.837], [4.832, 9.457, 3.041], [5.952, 4.948, 1.84], [6.567, 4.721, 7.229], [9.003, 8.275, 4.627]]}}, "run_times": ["melt and quench on the learned potential PET-MAD-S 1.6 (with VASP's single points, to correct its pressure), 6 runs (100 to 102 atoms): 4,535 to 6,108 s each on 4 vCPUs (AMD EPYC).", "r²SCAN+rVV10 relaxation in VASP, 6 runs (100 to 102 atoms): 176 to 552 s each on 16 vCPUs (AMD EPYC, Intel Xeon).", "r²SCAN response to a field in VASP, 4 runs (100 to 102 atoms): 704 to 1,125 s each on 16 vCPUs (AMD EPYC, Intel Xeon).", "r²SCAN response to a field in VASP (again, by damped steps, as the Born charges had missed their sum rule), 2 runs (100 to 102 atoms): 773 to 914 s each on 16 vCPUs (Intel Xeon).", "r²SCAN+rVV10 force constants in VASP, 4 runs (100 to 102 atoms): 329 to 508 s each on 16 vCPUs (AMD EPYC, Intel Xeon).", "r²SCAN+rVV10 elastic constants in VASP, 6 runs (100 to 102 atoms): 524 to 1,371 s each on 16 vCPUs (AMD EPYC, Intel Xeon).", "HSE06 levels in VASP, 4 runs (100 to 102 atoms): 102 to 194 s each on 16 vCPUs (AMD EPYC, Intel Xeon).", "r²SCAN optical spectrum in VASP, 4 runs (100 to 102 atoms): 395 to 463 s each on 16 vCPUs (AMD EPYC, Intel Xeon)."]}